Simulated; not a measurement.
{"formula": "Hf2Ti4Ga3N3", "space_group": "C2/c", "property": "plasma frequency and Fermi velocity", "method": {"name": "r²SCAN", "program": "The DFT code and BoltzTraP2 26.3.1", "known_error": "In our tests on 28 metals, its plasma frequencies missed the measured ones by 13% in the median and were mostly too high, most of all in the magnets Fe and FeSn, at 1.7 and 2.6 times the measured."}, "notes": ["BoltzTraP2 interpolated the bands from 4016 irreducible k-points. The sums over the Fermi surface are at 300 K, without spin–orbit coupling. The plasma frequency is Drude's, unscreened. All electrons are taken to have one mean free path λ, which isn't calculated. Correlations that make electrons heavier are left out."], "structure": {"cell": {"a": 9.205, "b": 5.317, "c": 13.669, "beta": 103}, "sites": [["Hf", "8f", 0.0479, 0.0822, 0.8982], ["Ti", "8f", 0.1111, 0.4145, 0.0829], ["Ti", "8f", 0.2234, 0.4181, 0.4171], ["Ga", "4e", 0, 0.5193, 0.25], ["Ga", "8f", 0.1992, 0.1157, 0.2508], ["N", "4c", 0.25, 0.25, 0], ["N", "8f", 0.0831, 0.2491, 0.5]], "relaxed_in": "r²SCAN", "starting_structure": "a calculated one from the Open Quantum Materials Database"}, "values": {"plasma_frequency_eV": 2.62, "rms_fermi_velocity_1e5_m_per_s": 3.05, "resistivity_times_mean_free_path_1e-16_ohm_m2": 23.7, "lowest_plasma_frequency_eV": 2.21, "highest_plasma_frequency_eV": 2.88, "resistivity_times_mean_free_path_along_best_axis_1e-16_ohm_m2": 20.8, "resistivity_times_mean_free_path_along_worst_axis_1e-16_ohm_m2": 28.8}, "ground_state": {"method": "r²SCAN", "program": "dft", "energy_above_hull_meV_per_atom": 7, "magnetic_order": "none"}, "notes_on_the_results": {"notes": ["The plasma frequency is 2.88 eV at 12° from a, 2.73 along b and 2.21 at 12° from the normal to the ab plane, with a root mean square of 2.62. On their own k-mesh, these sums have 0.38 states per eV and atom at the Fermi level.", "The resistivity times λ is 20.8 × 10⁻¹⁶ Ω m² at 20° from a, 22.7 along b and 28.8 at 4° from [101], with a harmonic mean of 23.7."]}, "run_times": {"this_property": ["r²SCAN single point with band energies, 13 runs (24 atoms, 160 k-points): from 21 s (bands at 70 k-points) to 3.3 min (bands at 1,004 k-points) on 16 vCPUs (Intel Xeon), summing to 23 min.", "BoltzTraP2, band interpolation and Boltzmann transport, 4 runs (24 atoms, 11 bands): from 2 s (70 irreducible k-points) to 8 s (1,469 irreducible k-points) on 4 vCPUs (AMD EPYC), summing to 15 s.", "BoltzTraP2, band interpolation and Boltzmann transport (24 atoms, 11 bands, 4,016 irreducible k-points): 31 s on 32 vCPUs (AMD EPYC).", "Together these used 6.4 vCPU-hours."]}}